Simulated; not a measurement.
{"formula": "Eu2MgNpO6", "space_group": "C2/m", "property": "orbital make-up of the electronic states", "method": {"name": "r²SCAN+U (U = 1 eV on Np), with Löwdin's projections of the states", "program": "dft", "known_error": "We haven't tested it with a U on an f shell, and without a U another choice of orbitals often changes a share by 10 to 60% of itself, and typically moves a centre by 0.1 eV, or by 0.3 for an early metal's d and 0.7 for a metal's p."}, "notes": ["The DFT code projects the states on free atoms' orbitals, made orthogonal by Löwdin's method, and our own script averages over energy, so counts and shares are approximate.", "A shell's centre is the mean energy of the middle 80% of its filled states, over all its element's atoms, and its marks are the means around their 10% and 90% points. Its count includes its share of the bonds, so a formally empty shell has one too.", "What a shell has below the lowest energy that is counted, as in the 2s bands of N, O and F, is left out, so its count can be short.", "Energies are from the Fermi level, and states are counted down to −12 eV. A shell may have gaps between its marks, so its centre is a mean and needn't be a level. Weight in a distant band can pull a mark far out, and the centre too.", "The U lowers the filled states of the shell that it acts on and raises the empty ones, so these figures depend on its size.", "In reality the 5f states of Np are much changed by spin–orbit coupling and by correlation, which are left out, so their figures are only a rough guide.", "Densities of states are of both spins, and are converged to about 5%, except beside narrow peaks and in dips. Those at the Fermi level are averaged over about 0.1 eV, so beside a steep edge they take in its tail.", "The rest of the states lies in shells that aren't named, such as most elements' outer s, or in no orbital, as between the atoms. Most metals' empty p shells aren't projected on, so their neighbours' counts and shares take in part of that weight.", "The d shells of Eu and Np are wide enough to take in part of the neighbours' states, so their weight in the filled states and at the Fermi level can be too high.", "These states are calculated without spin–orbit coupling, which would split Eu 4f.", "The remaining notes are on the crystal's structure and ground state.", "One compound that might be among its lowest competing phases, Eu₄Np₃O₁₂ (structure by analogy, space group P1, with 19 atoms in its primitive cell), went uncalculated, so the energy above the hull may be too low.", "r²SCAN can make the volume of a compound of divalent Eu 5% too small. It also binds trivalent Eu too weakly, by about 0.6 eV for each Eu atom beyond its usual error, in our test against measurement.", "The ground state's moments on neptunium are the spins alone, without the orbital moments that spin–orbit coupling brings. The real moments on neptunium, and their order, may be quite different, or they may vanish.", "r²SCAN+U can choose the wrong magnetic order, or give one to a crystal that really has none."], "caution": "The crystal's structure or ground state is in some doubt; see the notes after the results.", "structure": {"cell": {"a": 9.824, "b": 5.713, "c": 5.805, "beta": 123.44}, "sites": [["Eu", "4i", 0.2566, 0, 0.7864], ["Mg", "2a", 0, 0, 0], ["Np", "2d", 0, 0.5, 0.5], ["O", "4i", 0.2553, 0, 0.3678], ["O", "8j", 0.0665, 0.2472, 0.8232]], "relaxed_in": "r²SCAN+U (U = 1 eV on Np)", "starting_structure": "a calculated one from the Open Quantum Materials Database"}, "values": {"filled_shells": {"Eu 5d": {"electrons_per_atom": 1.0, "centre_eV": -4.12, "lower_mark_eV": -5.4, "upper_mark_eV": -2.6}, "Eu 4f": {"electrons_per_atom": 6.5, "centre_eV": -0.68, "lower_mark_eV": -1.1, "upper_mark_eV": -0.3}, "Np 6d": {"electrons_per_atom": 1.6, "centre_eV": -4.78, "lower_mark_eV": -5.6, "upper_mark_eV": -3.7}, "Np 5f": {"electrons_per_atom": 3.6, "centre_eV": -2.29, "lower_mark_eV": -4.2, "upper_mark_eV": -0.6}, "O 2p": {"electrons_per_atom": 4.8, "centre_eV": -3.76, "lower_mark_eV": -5.2, "upper_mark_eV": -2.5}}, "states_at_the_fermi_level_per_eV_per_atom": 1.0, "mean_states_per_eV_per_atom_in_ranges_from_the_fermi_level": {"−1.5 to 0 eV": 1.0, "−0.3 to 0 eV": 0.37, "0 to 0.3 eV": 0.33, "0 to 1.5 eV": 0.19}, "shares_at_the_fermi_level_percent": {"Eu 4f": 93, "O 2p": 3, "Np 5f": 2, "Eu 5d": 1, "the rest": 1}, "states_at_the_fermi_level_per_eV_per_atom_of_its_element": {"Eu 5d": 0.067, "Eu 4f": 4.63, "Np 6d": 0.018, "Np 5f": 0.17, "O 2p": 0.053}}, "ground_state": {"method": "r²SCAN+U", "program": "dft", "energy_above_hull_meV_per_atom": 76, "magnetic_order": "ferromagnetic", "kind_of_order_is_decided_in_this_method": false}, "notes_on_the_results": {"notes": ["Within 1.5 eV of the Fermi level the density of states, per eV and atom and averaged over about 0.1 eV, is highest (2.35) at −0.50 eV. It stays above half of that from −0.62 to −0.38 eV. Unaveraged, it is under 0.002, as in a gap or a very light band, from about +0.17 to +1.32 eV.", "The remaining notes are on the crystal's structure and ground state.", "The crystal's relaxation moved far from the starting structure.", "The crystal's relaxation began in space group I4/m with 10 atoms in the primitive cell, and didn't keep that symmetry.", "Its Eu has a moment of about 6 μB, which marks it as trivalent, or nearly so. The real trivalent ion has no moment in its ground state, since its orbital moment, which is left out here, cancels its spin. r²SCAN+U also puts its one empty majority-spin 4f level at or just above the Fermi level, which closes any real gap or makes it far too narrow.", "The magnetic order is undecided, since the lowest states are too close to rank with confidence.", "The electrons with a U may settle in several states, and this is the lowest that a search found in this cell. An order of f orbitals can distort a crystal far more here than it really does.", "r²SCAN puts europium's filled 4f states too high, which often closes a gap, and then makes its magnetic order unreliable. In that functional the crystal's electrons nearly fill whole bands, so the real one may well be a semiconductor."]}, "run_times": {"this_property": ["r²SCAN+U single point with density of states (10 atoms, 8×8×8 k-mesh, 14×14×14 k-mesh for the density of states, spin-polarised): 6.0 min on 16 vCPUs (Intel Xeon)."]}}